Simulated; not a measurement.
{"formula": "La2CuO4", "space_group": "I4/mmm", "property": "lattice thermal conductivity", "of": {"temperature_K": 300}, "method": {"name": "harmonic phonons by finite displacements in r²SCAN", "program": "Our DFT code for the forces and phonopy 4.13 for the interpolation, with our own scripts for the force constants and sums", "known_error": "In our tests of r²SCAN, 11 of 136 crystals with a measured structure had an imaginary mode, and in 7 crystals whose lowest mode was at 20i to 73i cm⁻¹, VASP's lay within 9 cm⁻¹ of it."}, "notes": ["Its magnetic state has less symmetry than its space group, as has any distortion that comes with it, which can split modes, and where it makes two kinds of one named point, the softer is listed.", "Wavevectors q are in the reciprocal axes of the conventional cell.", "The remaining notes are on the crystal's structure and ground state.", "A measured crystal that otherwise matches it is reported with a distortion to a lower symmetry, which the calculated one lacks.", "r²SCAN can choose the wrong magnetic order, or give one to a crystal that really has none."], "caution": "Some of these results are doubtful; see the notes after them.", "structure": {"cell": {"a": 3.783, "c": 13.182}, "sites": [["La", "4e", 0, 0, 0.3613], ["Cu", "2a", 0, 0, 0], ["O", "4c", 0, 0.5, 0], ["O", "4e", 0, 0, 0.1847]], "relaxed_in": "r²SCAN", "starting_structure": "a calculated one from the Materials Project"}, "values": {"conductivity_W_per_m_K": null}, "ground_state": {"method": "r²SCAN", "program": "our DFT code", "energy_above_hull_meV_per_atom": 29, "magnetic_order": "antiferromagnetic"}, "notes_on_the_results": {"notes": ["No conductivity was calculated, since the Boltzmann equation needs every phonon to be real.", "There are imaginary modes at 2 of the 5 wavevectors that were calculated. The lowest calculated mode is 97i cm⁻¹ at q = (1/2, 1/2, 0). It has 84% of its kinetic energy on O and 16% on La, and moves the atoms mostly perpendicular to c. O moves furthest. So the crystal would distort at 0 K, unless zero-point motion prevents it. Heat can make such a structure stable, which harmonic phonons can't show.", "The remaining notes are on the crystal's structure and ground state.", "The crystal lies 29 meV per atom above another structure of this formula, one from the Materials Project in space group I4/mmm too but with its atoms arranged differently.", "Without a U, the gap in r²SCAN of a compound with moments on an open d shell can be several times too narrow."]}, "run_times": {"this_property": ["Our DFT code, r²SCAN single point, 36 runs (spin-polarised): from 37 s (14 atoms, 256 k-points) to 91 s (28 atoms, 128 k-points) on 16 vCPUs (AMD EPYC), summing to 32 min.", "Our DFT code, PBEsol+U single point, 5 runs (14 atoms, spin-polarised): from 7 s (36 k-points, light settings) to 19 s (200 k-points) on 4 vCPUs (AMD EPYC), summing to 55 s.", "Our DFT code, PBEsol+U search for the lowest filling of the orbitals, 2 runs (14 atoms, 3×3×3 k-mesh, spin-polarised, light settings): 6 to 9 s each on 4 vCPUs (AMD EPYC).", "Our DFT code, PBEsol+U relaxation (14 atoms, 75 k-points, spin-polarised, 7 steps): 12 s on 16 vCPUs (AMD EPYC).", "Our DFT code, PBEsol+U single point with band energies (14 atoms, 200 k-points, bands at 64 k-points, spin-polarised): 9 s on 16 vCPUs (AMD EPYC).", "Our DFT code, PBEsol+U single point with band energies, 2 runs (14 atoms, 200 k-points, spin-polarised): 22 s (bands at 10 k-points) and 23 s (bands at 19 k-points) on 4 vCPUs (AMD EPYC).", "Our DFT code, PBEsol+U DFPT permittivity and Born charges with their ground state (14 atoms, 96 k-points, 8×8×8 k-mesh for the field's response in a reduced basis, spin-polarised): 3.7 min on 16 vCPUs (AMD EPYC).", "phonopy, phonon spectrum and thermal properties from given force constants (7 atoms): 2 s on 4 vCPUs (AMD EPYC).", "phonopy, phonon density of states from given force constants (7 atoms): 2 s on 4 vCPUs (AMD EPYC).", "Together these used 9.7 vCPU-hours."]}}